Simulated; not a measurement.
{"formula": "MnPd8Ge2", "space_group": "C2/m", "property": "magnetic ground state among collinear orders", "method": {"name": "r²SCAN", "program": "dft", "known_error": "On metals of V to Ni other than oxides and halides in our tests, it told rightly whether a magnet has a net moment or is an antiferromagnet in 82 of 96, made strong magnets' net moments 14% too large on average, and gave moments to 13 of 22 that have no magnetic order. Its competing phases and elements may have used any of our builds. Put on one zero, their energies agreed within 0.13 meV per atom in nine of ten, but about one magnetic run in fifty ended in another state."}, "notes": ["The moments are spins alone, and a site's is that within a sphere whose radius is about 0.4 of its atom's shortest bond.", "A label such as Pd1 counts that element's sites, in the structure's order.", "Plain r²SCAN's moments in the antiferromagnetic metals that we tested were about right where the measured ones are large, but 1 to 2 μB too high where those are about 2 μB or less. Plain r²SCAN also gives moments, small or large, to many metals that have no magnetic order."], "caution": "Some of these results are doubtful; see the notes after them.", "structure": {"cell": {"a": 14.037, "b": 4.044, "c": 6.33, "beta": 112.77}, "sites": [["Mn", "2a", 0, 0, 0], ["Pd", "4i", 0.0994, 0, 0.4693], ["Pd", "4i", 0.1752, 0, 0.9407], ["Pd", "4i", 0.3308, 0, 0.7465], ["Pd", "4i", 0.4657, 0, 0.2533], ["Ge", "4i", 0.3034, 0, 0.3266]], "relaxed_in": "r²SCAN", "starting_structure": "a calculated one from the Alexandria database"}, "values": {"magnetic_order": "antiferromagnetic", "kind_of_order_is_decided_in_this_method": true, "net_moment_μB_per_formula_unit": 0.0, "site_moments_μB": {"Mn": [4.17, -4.17], "Pd1": [0.03, -0.03], "Pd2": [0.03, -0.03], "Pd3": [0.04, -0.04], "Pd4": [0.04, -0.04]}, "list_of_orders": [{"order": "the ground state's order (spins opposed in none of the Mn–Mn pairs at 4.04 Å, all at 6.33 Å and all at 7.30 Å)", "energy_meV_per_magnetic_atom": -32}, {"order": "spins opposed in none of the Mn–Mn pairs at 4.04 Å, none at 6.33 Å and all at 7.30 Å", "energy_meV_per_magnetic_atom": -16.3}, {"order": "spins opposed in none of the Mn–Mn pairs at 4.04 Å, all at 6.33 Å and none at 7.30 Å", "energy_meV_per_magnetic_atom": -6.6}, {"order": "spins opposed in all of the Mn–Mn pairs at 4.04 Å, none at 6.33 Å and half at 7.30 Å", "energy_meV_per_magnetic_atom": -3.7}, {"order": "parallel spins", "energy_meV_per_magnetic_atom": 0}]}, "ground_state": {"method": "r²SCAN", "program": "dft", "energy_above_hull_meV_per_atom": 47}, "notes_on_the_results": {"notes": ["By their coarse meshes of k-points, the list's energies can be several meV off.", "Spins are parallel out to 4.04 Å, and opposed in all of the Mn–Mn pairs at 6.33 Å and in all at 7.30 Å.", "This is the lowest state found from 21 collinear starts. The list's distances and energies, per Mn, are from rougher runs with fewer k-points, on one structure close to the final one. With the two compared states relaxed and with the full k-points, this state lies 34 meV per Mn below parallel spins. The list leaves out further states, from −1.7 up.", "Parallel spins gain 267 meV per Mn by a distortion that changes the crystal's symmetry, to which an opposed order led, and the comparison allows for that."]}}